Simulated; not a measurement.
{"formula": "CaB5O7F3", "space_group": "Cmc2_1", "property": "refractive index and optical absorption", "method": {"name": "r²SCAN by independent particles, moved to HSE06's gap, without excitons, local fields, phonons or spin–orbit coupling", "program": "dft", "known_error": "In our tests on 54 crystals with direct gaps over 1.2 eV, it missed the refractive index measured below the gap by 3% on average, while Abbe numbers were about a quarter too high, and absorption near the edge was often only half the measured."}, "notes": ["The onsets share the error of HSE06's gap. In our tests on 19 crystals other than halides to which it gave over 6 eV, HSE06 missed the measured gap, mostly an edge of absorption, by 0.65 eV on average, and was usually too narrow.", "The remaining notes are on the crystal's structure and ground state.", "The gap in r²SCAN is typically 20 to 30% too narrow, by our tests."], "values": {"refractive_index_at_long_wavelengths": 1.52, "electronic_permittivity": 2.32, "refractive_index_at_589_nm": 1.53, "refractive_index_at_589_nm_by_polarisation": {"along a": 1.56, "along b": 1.5, "along c": 1.54}, "birefringence_at_long_wavelengths": 0.058, "birefringence_at_589_nm": 0.06, "abbe_number": 100, "onset_of_direct_absorption_at_1_per_μm_eV": 9.54, "onset_above_band_gap_eV": 0.76, "onset_of_direct_absorption_at_10_per_μm_eV": 9.74, "direct_absorption_at_589_nm_per_μm": 0, "efficiency_of_an_ideal_solar_cell_0.5_μm_thick_by_direct_absorption_percent": 0.0}, "structure": {"cell": {"a": 9.895, "b": 8.38, "c": 7.947}, "sites": [["Ca", "4a", 0, 0.2393, 0], ["B", "4a", 0, 0.1726, 0.3772], ["B", "8b", 0.1338, 0.3618, 0.5769], ["B", "8b", 0.2362, 0.2328, 0.3245], ["O", "4a", 0, 0.3119, 0.4978], ["O", "8b", 0.1158, 0.1748, 0.2691], ["O", "8b", 0.1441, 0.2936, 0.7436], ["O", "8b", 0.2449, 0.3172, 0.4703], ["F", "4a", 0, 0.0317, 0.4782], ["F", "8b", 0.1304, 0.4685, 0.0884]], "relaxed_in": "r²SCAN", "starting_structure": "a calculated one from the Open Quantum Materials Database"}, "ground_state": {"method": "r²SCAN", "program": "dft", "energy_above_hull_meV_per_atom": 0, "magnetic_order": "none"}, "notes_on_the_results": {"notes": ["Every transition is moved up by 1.22 eV, which makes the least direct gap 8.78 eV, as in HSE06. That is also its band gap.", "The transition across r²SCAN's least direct gap, at Γ, is weak: its Kane energy 2|p|²/m is 0.02 eV, as a mean over polarisations (0.05 along a, 0.00 along b and 0.00 along c). The first transition at that point whose mean Kane energy is 1 eV or more lies 0.95 eV higher.", "Direct absorption that is under 1 per μm, but can still matter in a thick piece, begins at the least direct gap of 8.78 eV.", "Some polarisation reaches 1 per μm at 9.52 eV, and at 9.64 eV all of them do, a spread of 0.12 eV. By axis, it is first reached at 9.52 eV along a, 9.64 eV along b and 9.53 eV along c.", "Up to 16 eV, the mean ε₂, smoothed, has peaks of 2.2 at 10.5 eV and 2.4 at 11.3 eV."]}, "run_times": {"this_property": ["HSE06 single point with band energies (32 atoms, 3×3×3 k-mesh, bands at 5 k-points): 30 s on 16 vCPUs (AMD EPYC).", "r²SCAN single point with independent-particle optics, 2 runs (32 atoms, 60 k-points): 42 s (1 k-point for the optics, 76 empty bands) and 7.6 min (104 empty bands) on 4 vCPUs (AMD EPYC).", "Together these used 41 vCPU-minutes."]}}